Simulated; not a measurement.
{"material": "amorphous SiO₂/largely crystalline HfO₂ with an oxide layer of 75% Pm and 25% W", "family": "dipole layers between amorphous silica and largely crystalline hafnia", "design": {"dopant": "W", "codopant": "Pm", "share": 75}, "added_cations_1e14_per_cm2": {"Pm": 5.44, "W": 1.81}, "method": "Learned potentials made this structure. NEP89 quenched the two films, and PET-MAD relaxed them, and then, with every mass set to 25 u, melted the middle of the stack at 5000 K, held it at 3200 K for 4.5 ps, cooled it to 1400 K in 9 ps and then to 100 K, and relaxed it. r²SCAN in our DFT code at 500 eV (PAW, Γ point, dipole correction) then relaxed it for up to 12 steps, towards 0.12 eV/Å. Atoms tagged 0 stayed where the potentials put them, and those tagged 2 moved as one body. The undoped stacks' and crystalline oxides' values were calculated beforehand in our DFT code, with the same PAW files. A threshold shift is the vacuum step of a blank, which is the same stack with a layer of HfO₂, less this stack's. The learned potential is poor for open 4f shells, so it melted La in place of Pm, and only the DFT relaxation tells the two apart. There Pm is trivalent, with its 4f electrons held in the core, so their levels are left out of the gap.", "check_against_measurements": "This method missed its check: for six elements, differences between mean shifts were 0.32 V off, where 0.25 was allowed and predicting no change gives 0.44. That supports a large change's direction, and not its size. The other quantities are unchecked. No measured shift was compared for Pm. No measured shift was compared for W.", "limits": "There is no silicon channel, gate metal or fixed charge, and the layer was put at the interface by hand. The potentials have no explicit long-range electrostatics. PET-MAD's energies favour large dipoles more than r²SCAN's do, so it probably exaggerates differences between layers. The slab's free faces can set its gap. The melt's height is fixed by an assumed volume for each oxide, which the added thickness mostly repeats.", "note": "This is one small glass. Its step scatters from glass to glass by 0.6 to 1.2 V, depending on the layer, so only the mean of many is a prediction. A state's shares are as our DFT code divides it among the atoms, and another division would give other shares.", "caution": "Some of these results are doubtful; see the notes after them.", "zero_of_the_shifts": "The blank only adds HfO₂ to HfO₂, which should shift nothing, yet its vacuum step lies 0.26 ± 0.05 V from that of the stack with no layer, for an unknown cause. So the zero of these shifts is unsure by about that much, and those from the blank were mostly more negative than the measured ones.", "threshold_shift_of_all_cells_V": {"mean": -0.418, "standard_error": 0.075, "cells": 128, "mean_from_the_stack_with_no_layer": -0.153}, "r2SCAN": {"vacuum_step_hafnia_less_silica_eV": -0.995, "slab_gap_eV": 2.79, "highest_filled_state_shares": {"O": 0.96, "Si": 0.0, "Hf": 0.04, "Pm": 0.0, "W": 0.0}, "lowest_empty_state_shares": {"O": 0.41, "Si": 0.0, "Hf": 0.02, "Pm": 0.02, "W": 0.54}, "threshold_shift_V": -0.012, "largest_force_left_eV_per_angstrom": 0.084, "dopants": {"Pm": {"effective_coordination_number": 5.66, "oxygen_bond_angstrom": 2.366, "share_of_its_oxygens_on_Si": 0.59, "share_of_its_oxygens_on_Hf": 0.3}, "W": {"effective_coordination_number": 5.16, "oxygen_bond_angstrom": 1.871, "share_of_its_oxygens_on_Si": 0.0, "share_of_its_oxygens_on_Hf": 0.5}}, "Si_O_Si_bridges": 42, "oxygens_on_one_Si": 12, "O_O_bonds": 0}, "structure_from_the_learned_potentials": {"cell_angstrom": [10.5, 10.5, 30.0], "elements": "O Si O Si O O O O O O Si O Si O O O O Si O Si O O O Si O O Si O O O O Si Si Si O O Si O Si O O O O O O O Si Si Si O Si O Si Si O Si O O O O Si O Si Si O O O O O O Si O O Hf O O Hf Hf Hf Hf O Hf O O Hf O Hf Hf Hf Hf O Hf O O O Hf O O Hf Hf O O O O O O O O O O O Hf Hf O O O O O Hf O Hf Hf O Hf Hf O O O Hf O O O O O O O Hf O O O O O O O Pm O O W O Pm O O O O Pm W Pm O O O Pm O O Pm O O O", "tags": "01110011101001001010010001100110000011100011000111010000011110111111101121121222211212222111122112211222212212121121222121121112222112111112121111111111111111111111111", "positions_angstrom": [[3.092, 1.121, 7.717], [9.216, 8.203, 11.68], [5.229, 5.982, 9.976], [6.623, 9.416, 11.22], [2.183, 6.984, 5.926], [3.866, 6.94, 7.967], [5.087, 1.345, 14.181], [9.936, 8.179, 10.192], [10.139, 8.5, 12.981], [9.058, 6.115, 8.635], [3.953, 2.041, 13.144], [5.565, 9.463, 7.559], [1.804, 0.98, 8.683], [1.154, 3.645, 11.646], [3.583, 2.873, 5.903], [0.832, 9.074, 6.565], [9.534, 2.282, 10.42], [8.568, 6.41, 7.125], [2.133, 10.386, 9.854], [7.041, 9.083, 8.121], [3.903, 4.361, 8.2], [8.204, 9.534, 11.812], [1.005, 6.893, 8.238], [4.42, 4.039, 6.686], [9.868, 6.897, 6.236], [5.767, 8.431, 12.098], [6.276, 1.946, 11.554], [9.535, 0.22, 5.557], [8.294, 2.97, 8.186], [1.543, 2.322, 9.563], [4.967, 2.784, 12.08], [8.001, 0.454, 6.089], [0.483, 0.132, 6.291], [3.167, 1.306, 6.112], [6.786, 10.088, 5.351], [8.024, 4.979, 6.502], [1.609, 5.201, 11.23], [0.293, 5.842, 10.59], [8.335, 5.252, 12.156], [7.524, 7.674, 7.367], [7.779, 2.079, 5.911], [0.487, 0.898, 7.738], [6.94, 8.938, 9.703], [8.335, 6.874, 11.81], [7.997, 10.326, 7.618], [5.934, 3.531, 6.893], [3.774, 6.914, 6.322], [8.304, 3.182, 9.814], [6.714, 1.714, 14.318], [2.221, 9.085, 12.163], [7.532, 3.424, 6.834], [5.611, 2.472, 17.388], [3.947, 5.738, 9.073], [5.308, 9.598, 5.962], [4.627, 8.132, 5.611], [0.841, 7.464, 6.714], [4.285, 0.281, 5.545], [6.874, 2.556, 10.226], [5.956, 0.397, 11.252], [0.75, 0.98, 11.802], [0.578, 2.344, 10.845], [4.343, 5.45, 5.858], [10.328, 6.795, 9.387], [6.217, 3.716, 16.493], [8.432, 4.538, 10.66], [2.078, 5.793, 12.646], [6.884, 3.055, 15.164], [2.758, 5.456, 10.163], [9.555, 4.908, 13.151], [1.712, 0.873, 5.48], [2.142, 0.001, 11.49], [7.355, 1.926, 12.817], [3.704, 3.048, 22.642], [4.08, 6.481, 16.129], [2.607, 1.286, 21.038], [8.904, 8.295, 24.596], [1.315, 8.045, 19.27], [10.201, 3.044, 24.225], [2.29, 8.296, 23.124], [4.953, 3.044, 24.226], [6.425, 10.044, 22.834], [9.106, 2.909, 20.501], [5.686, 10.151, 17.812], [8.953, 6.543, 22.639], [6.357, 8.297, 18.706], [8.904, 1.297, 24.596], [10.201, 6.543, 24.224], [10.202, 10.043, 24.225], [7.538, 1.294, 23.121], [3.951, 6.443, 20.442], [7.806, 9.898, 18.989], [3.77, 2.948, 20.529], [9.947, 2.143, 15.169], [8.953, 10.043, 22.639], [3.655, 8.297, 24.6], [1.15, 4.728, 19.345], [3.253, 0.497, 16.36], [3.655, 4.801, 24.6], [2.289, 4.797, 23.125], [6.728, 5.006, 19.238], [2.926, 8.408, 16.306], [0.845, 4.794, 24.647], [3.655, 1.297, 24.599], [8.905, 4.796, 24.597], [1.176, 6.546, 22.836], [10.341, 8.485, 20.517], [8.955, 3.044, 22.638], [6.098, 8.293, 24.644], [2.592, 6.418, 18.93], [6.426, 3.044, 22.836], [4.357, 7.29, 14.402], [4.952, 10.043, 24.226], [9.018, 10.085, 20.58], [2.58, 8.245, 20.943], [6.097, 1.294, 24.647], [2.688, 3.318, 18.872], [1.176, 3.044, 22.837], [1.176, 10.046, 22.836], [7.539, 4.794, 23.121], [2.27, 5.888, 15.505], [2.288, 1.296, 23.125], [9.112, 6.662, 20.54], [7.648, 1.183, 20.968], [7.538, 8.295, 23.121], [3.673, 10.117, 20.433], [10.125, 3.38, 18.611], [4.934, 1.285, 19.952], [3.704, 10.046, 22.641], [4.952, 6.544, 24.225], [6.425, 6.544, 22.834], [3.704, 6.547, 22.64], [7.826, 5.003, 20.961], [7.844, 8.262, 21.071], [0.847, 8.295, 24.648], [10.337, 4.596, 20.804], [0.953, 9.91, 15.148], [6.704, 1.182, 18.836], [5.023, 8.587, 20.193], [10.126, 1.219, 20.299], [0.847, 1.294, 24.649], [2.561, 9.735, 18.739], [6.097, 4.793, 24.647], [7.424, 3.054, 19.347], [2.538, 4.817, 20.974], [0.885, 4.22, 14.273], [0.857, 1.027, 17.376], [0.073, 6.42, 19.033], [1.843, 9.816, 16.754], [7.17, 4.701, 17.272], [5.237, 9.651, 15.673], [5.272, 6.44, 18.923], [7.806, 6.77, 18.986], [5.052, 4.537, 20.438], [6.874, 4.984, 12.752], [1.843, 7.77, 13.945], [10.133, 2.272, 17.03], [3.198, 2.788, 16.681], [8.519, 1.612, 17.446], [3.25, 0.936, 12.214], [2.963, 2.884, 14.067], [9.528, 0.188, 13.746], [4.842, 4.571, 16.082], [0.507, 8.856, 17.573], [5.14, 6.236, 12.197], [0.947, 3.656, 16.572], [7.379, 0.344, 14.858], [5.664, 7.747, 16.819]]}, "structure_after_r2SCAN": {"cell_angstrom": [10.5, 10.5, 30.0], "elements": "O Si O Si O O O O O O Si O Si O O O O Si O Si O O O Si O O Si O O O O Si Si Si O O Si O Si O O O O O O O Si Si Si O Si O Si Si O Si O O O O Si O Si Si O O O O O O Si O O Hf O O Hf Hf Hf Hf O Hf O O Hf O Hf Hf Hf Hf O Hf O O O Hf O O Hf Hf O O O O O O O O O O O Hf Hf O O O O O Hf O Hf Hf O Hf Hf O O O Hf O O O O O O O Hf O O O O O O O Pm O O W O Pm O O O O Pm W Pm O O O Pm O O Pm O O O", "tags": "01110011101001001010010001100110000011100011000111010000011110111111101121121222211212222111122112211222212212121121222121121112222112111112121111111111111111111111111", "positions_angstrom": [[3.092, 1.121, 7.717], [9.184, 8.111, 11.654], [5.229, 5.994, 9.964], [6.624, 9.369, 11.193], [2.183, 6.984, 5.926], [3.866, 6.94, 7.967], [5.002, 1.111, 14.012], [9.982, 8.099, 10.219], [10.081, 8.378, 12.967], [9.058, 6.115, 8.635], [3.872, 1.891, 13.035], [5.565, 9.463, 7.559], [1.804, 0.98, 8.683], [1.118, 3.539, 11.66], [3.583, 2.873, 5.903], [0.832, 9.074, 6.565], [9.489, 2.229, 10.409], [8.568, 6.41, 7.125], [2.069, 10.31, 9.784], [7.041, 9.083, 8.121], [3.903, 4.361, 8.2], [8.213, 9.482, 11.754], [1.005, 6.893, 8.238], [4.42, 4.039, 6.686], [9.868, 6.897, 6.236], [5.808, 8.44, 12.174], [6.197, 1.856, 11.441], [9.535, 0.22, 5.557], [8.294, 2.97, 8.186], [1.53, 2.285, 9.592], [4.889, 2.67, 12.001], [8.001, 0.454, 6.089], [0.483, 0.132, 6.291], [3.167, 1.306, 6.112], [6.786, 10.088, 5.351], [8.024, 4.979, 6.502], [1.579, 5.09, 11.188], [0.271, 5.67, 10.487], [8.276, 5.189, 12.167], [7.524, 7.674, 7.367], [7.779, 2.079, 5.911], [0.487, 0.898, 7.738], [6.937, 8.849, 9.691], [8.278, 6.804, 11.758], [7.997, 10.326, 7.618], [5.934, 3.531, 6.893], [3.774, 6.914, 6.322], [8.261, 3.137, 9.811], [6.629, 1.473, 14.149], [2.165, 8.945, 12.072], [7.532, 3.424, 6.834], [5.411, 2.255, 17.129], [3.947, 5.738, 9.073], [5.308, 9.598, 5.962], [4.627, 8.132, 5.611], [0.841, 7.464, 6.714], [4.285, 0.281, 5.545], [6.811, 2.505, 10.139], [5.896, 0.311, 11.102], [0.664, 0.842, 11.754], [0.526, 2.249, 10.85], [4.343, 5.45, 5.858], [10.344, 6.738, 9.379], [5.997, 3.499, 16.228], [8.357, 4.475, 10.673], [1.94, 5.701, 12.618], [6.767, 2.831, 14.969], [2.773, 5.404, 10.181], [9.508, 4.851, 13.134], [1.712, 0.873, 5.48], [2.058, -0.136, 11.419], [7.296, 1.772, 12.678], [3.554, 2.76, 22.312], [3.894, 6.251, 15.885], [2.465, 1.011, 20.715], [8.754, 8.007, 24.267], [1.169, 7.764, 18.92], [10.051, 2.756, 23.895], [2.14, 8.008, 22.794], [4.803, 2.756, 23.896], [6.275, 9.756, 22.504], [8.957, 2.648, 20.178], [5.608, 9.907, 17.428], [8.803, 6.255, 22.309], [6.22, 8.042, 18.368], [8.754, 1.009, 24.266], [10.051, 6.255, 23.894], [10.052, 9.755, 23.896], [7.388, 1.006, 22.791], [3.777, 6.152, 20.119], [7.669, 9.628, 18.676], [3.626, 2.656, 20.201], [9.936, 2.003, 14.886], [8.803, 9.755, 22.309], [3.505, 8.009, 24.27], [1.014, 4.448, 18.976], [3.224, 0.252, 16.05], [3.505, 4.513, 24.271], [2.139, 4.509, 22.795], [6.565, 4.742, 18.948], [2.823, 8.238, 15.97], [0.695, 4.506, 24.317], [3.505, 1.009, 24.269], [8.755, 4.508, 24.267], [1.026, 6.258, 22.506], [10.201, 8.225, 20.162], [8.805, 2.756, 22.308], [5.948, 8.005, 24.315], [2.463, 6.151, 18.561], [6.276, 2.756, 22.506], [4.166, 7.063, 14.145], [4.802, 9.755, 23.896], [8.88, 9.815, 20.258], [2.441, 7.942, 20.6], [5.947, 1.006, 24.317], [2.564, 3.035, 18.559], [1.026, 2.756, 22.507], [1.026, 9.758, 22.507], [7.389, 4.506, 22.791], [2.043, 5.772, 15.327], [2.138, 1.008, 22.795], [8.971, 6.396, 20.207], [7.495, 0.907, 20.636], [7.388, 8.007, 22.792], [3.533, 9.841, 20.13], [9.933, 3.162, 18.292], [4.788, 0.992, 19.624], [3.554, 9.758, 22.311], [4.802, 6.256, 23.895], [6.275, 6.256, 22.504], [3.554, 6.259, 22.311], [7.7, 4.708, 20.64], [7.706, 7.986, 20.746], [0.697, 8.007, 24.319], [10.224, 4.307, 20.465], [0.843, 9.8, 14.906], [6.564, 0.912, 18.525], [4.906, 8.382, 19.848], [9.974, 0.96, 19.978], [0.697, 1.006, 24.319], [2.427, 9.492, 18.43], [5.947, 4.505, 24.317], [7.285, 2.783, 19.001], [2.39, 4.549, 20.633], [0.852, 4.125, 14.152], [0.85, 0.855, 17.117], [-0.065, 6.151, 18.715], [1.753, 9.638, 16.494], [6.938, 4.51, 16.981], [5.091, 9.391, 15.352], [5.127, 6.195, 18.642], [7.665, 6.498, 18.673], [4.902, 4.249, 20.121], [6.811, 4.963, 12.768], [1.697, 7.638, 13.81], [10.065, 2.061, 16.748], [3.084, 2.473, 16.427], [8.484, 1.322, 17.123], [3.18, 0.817, 12.075], [2.86, 2.7, 13.973], [9.455, 0.046, 13.61], [4.595, 4.303, 15.815], [0.413, 8.595, 17.224], [5.205, 6.286, 12.146], [0.906, 3.481, 16.39], [7.295, 0.097, 14.652], [5.481, 7.494, 16.51]]}, "notes_on_the_results": {"known_limit": "Where our DFT code holds a lanthanide's 4f shell in the core, it uses pslibrary's PAW files with an added f projector. That projector was set by agreement with VASP, so a repeat in VASP isn't wholly independent. "}, "run_times": ["melt and quench of 2 cells with the learned potential PET-MAD, 64 runs (167 atoms): 3,200 to 5,192 s each on 4 vCPUs (AMD EPYC, Intel Xeon).", "r²SCAN relaxation in our DFT code, 128 runs (167 atoms): 168 to 844 s each on 16 vCPUs (AMD EPYC, Intel Xeon).", "HSE06 single point in our DFT code, 4 runs (167 atoms): 476 to 1,114 s each on 16 vCPUs (AMD EPYC, Intel Xeon)."]}